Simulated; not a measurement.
{"formula": "CsLiSO3·2H2O", "space_group": "Cm", "property": "phonon spectrum", "method": {"name": "harmonic phonons by finite displacements in r²SCAN", "program": "The DFT code for the forces and phonopy 4.13 for the interpolation, with our own scripts for the force constants and sums", "known_error": "In our tests of r²SCAN on insulators without moments, the highest optical frequency at Γ, without any longitudinal shift, was typically 1.3% from the measured one (91 crystals) and the entropy at 298 K 1.2% (62), with nine in ten within about 6 and 4%, but one soft polar mode was 30% too low."}, "notes": ["The force constants are from frozen waves at 9 distinct wavevectors, on a superlattice that is at least 11 Å across.", "The LO–TO splitting is from Born charges and ε∞ found by perturbation theory with r²SCAN.", "The optical frequencies at Γ are without the shift of the longitudinal modes.", "The sums over the modes are given whether or not the crystal survives to each temperature, and leave out anharmonicity and thermal expansion.", "An instability between the calculated wavevectors could be missed, as could a weak one to a uniform strain.", "The Debye temperature is that of a Debye spectrum with the same mean frequency, and can lie far from the usual one, which rests on the sound waves.", "The dispersion's lines are in the reciprocal axes of the conventional cell, and run from Γ up to the wave that doubles the primitive cell. A point with * is interpolated, which is least sure for the lowest branches, and can make a real mode imaginary. At ζ = 0 the longitudinal modes have their shift for that direction.", "Wavevectors q are in the reciprocal axes of the conventional cell.", "The remaining notes are on the crystal's structure and ground state.", "The gap in r²SCAN is typically 20 to 30% too narrow, by our tests."], "caution": "Some of these results are doubtful; see the notes after them.", "values": {"has_imaginary_modes": null, "highest_frequency_cm-1": 3464, "optical_frequencies_at_gamma_cm-1": [55, 64, 77, 84, 107, 139, 144, 202, 205, 224, 254, 272, 416, 424, 482, 488, 494, 571, 626, 737, 751, 783, 839, 840, 933, 933, 954, 1659, 1689, 3304, 3344, 3425, 3435], "highest_longitudinal_frequency_at_gamma_cm-1": 3464, "frequencies_at_zone_boundary_cm-1": {"q = (1, 0, 1/2)": [18, 40, 60, 73, 79, 98, 110, 136, 136, 141, 207, 217, 228, 251, 260, 420, 433, 484, 486, 504, 565, 640, 734, 747, 789, 836, 850, 937, 945, 975, 1654, 1700, 3312, 3379, 3425, 3458], "q = (1/2, 1/2, 0)": [22, 44, 62, 67, 77, 91, 108, 126, 146, 151, 180, 185, 225, 258, 301, 411, 438, 466, 492, 508, 566, 633, 748, 764, 766, 829, 865, 933, 958, 994, 1662, 1685, 3304, 3348, 3433, 3456], "q = (1, 0, 0)": [35, 36, 53, 57, 61, 62, 83, 128, 135, 144, 203, 205, 216, 253, 279, 416, 424, 482, 491, 511, 571, 630, 735, 750, 786, 838, 846, 932, 954, 992, 1662, 1687, 3304, 3364, 3425, 3437], "q = (1/2, 1/2, 1/2)": [39, 47, 61, 64, 90, 103, 109, 121, 147, 167, 215, 219, 229, 247, 278, 391, 441, 472, 492, 508, 588, 657, 745, 765, 766, 833, 865, 926, 960, 964, 1655, 1683, 3312, 3375, 3435, 3446], "q = (0, 0, 1/2)": [44, 45, 50, 57, 83, 99, 112, 136, 145, 149, 183, 220, 227, 243, 268, 418, 435, 484, 485, 493, 565, 651, 739, 758, 782, 840, 843, 930, 936, 970, 1654, 1702, 3314, 3381, 3425, 3460]}, "dispersion_cm-1": {"(ζ, 0, 0)": {"ζ = 0": [0, 0, 0, 56, 64, 77, 96, 115, 139, 145, 202, 205, 231, 256, 274, 416, 424, 482, 489, 514, 571, 627, 737, 751, 783, 839, 851, 933, 954, 990, 1661, 1689, 3305, 3364, 3425, 3437], "ζ = 1/2*": [19, 23, 46, 61, 62, 71, 83, 116, 141, 141, 202, 205, 226, 254, 278, 416, 424, 482, 490, 512, 571, 628, 736, 750, 784, 838, 848, 932, 954, 991, 1662, 1688, 3304, 3364, 3425, 3437], "ζ = 1": [35, 36, 53, 57, 61, 62, 83, 128, 135, 144, 203, 205, 216, 253, 279, 416, 424, 482, 491, 511, 571, 630, 735, 750, 786, 838, 846, 932, 954, 992, 1662, 1687, 3304, 3364, 3425, 3437]}, "(0, ζ, 0)": {"ζ = 0": [0, 0, 0, 55, 64, 84, 94, 107, 141, 144, 202, 210, 224, 254, 272, 424, 444, 487, 488, 493, 578, 626, 739, 751, 793, 840, 841, 933, 954, 1003, 1659, 1689, 3304, 3344, 3435, 3456], "ζ = 1/2*": [24, 41, 64, 68, 74, 92, 113, 126, 142, 153, 180, 185, 224, 257, 301, 411, 438, 465, 496, 504, 566, 633, 749, 762, 768, 828, 864, 936, 958, 992, 1662, 1685, 3304, 3348, 3433, 3457], "ζ = 1": [35, 36, 53, 57, 61, 62, 83, 128, 135, 144, 203, 205, 216, 253, 279, 416, 424, 482, 491, 511, 571, 630, 735, 750, 786, 838, 846, 932, 954, 992, 1662, 1687, 3304, 3364, 3425, 3437]}, "(0, 0, ζ)": {"ζ = 0": [0, 0, 0, 64, 69, 77, 84, 108, 139, 144, 202, 205, 228, 262, 290, 416, 428, 482, 490, 494, 571, 632, 737, 766, 783, 839, 840, 933, 933, 971, 1662, 1700, 3340, 3345, 3425, 3465], "ζ = 1/4": [27, 30, 46, 68, 80, 84, 88, 141, 141, 148, 167, 223, 227, 256, 278, 417, 432, 483, 488, 493, 568, 641, 738, 762, 783, 840, 842, 931, 934, 971, 1658, 1701, 3321, 3369, 3425, 3462], "ζ = 1/2": [44, 45, 50, 57, 83, 99, 112, 136, 145, 149, 183, 220, 227, 243, 268, 418, 435, 484, 485, 493, 565, 651, 739, 758, 782, 840, 843, 930, 936, 970, 1654, 1702, 3314, 3381, 3425, 3460]}}, "density_of_states": {"bin_width_cm-1": 200, "percent_of_modes": [31, 12, 16, 11, 14, 0, 0, 0, 6, 0, 0, 0, 0, 0, 0, 0, 6, 6]}, "mean_frequency_cm-1": 814, "mean_frequency_by_element_cm-1": {"Cs": 55, "Li": 421, "H": 1699, "S": 501, "O": 400}, "debye_temperature_of_the_mean_frequency_K": 1562, "widest_gap_cm-1": 1602, "branch_groups": [{"branches": 15, "range_cm-1": [0, 301], "kinetic_energy_percent": {"O": 64, "Cs": 20}}, {"branches": 2, "range_cm-1": [391, 444], "kinetic_energy_percent": {"Li": 57, "O": 35}}, {"branches": 3, "range_cm-1": [465, 514], "kinetic_energy_percent": {"O": 51, "Li": 40}}, {"branches": 1, "range_cm-1": [565, 588], "kinetic_energy_percent": {"H": 85}}, {"branches": 1, "range_cm-1": [626, 657], "kinetic_energy_percent": {"O": 61, "S": 24, "H": 12}}, {"branches": 3, "range_cm-1": [734, 793], "kinetic_energy_percent": {"H": 93}}, {"branches": 2, "range_cm-1": [828, 865], "kinetic_energy_percent": {"H": 94}}, {"branches": 3, "range_cm-1": [926, 1003], "kinetic_energy_percent": {"O": 62, "S": 34}}, {"branches": 1, "range_cm-1": [1653, 1663], "kinetic_energy_percent": {"H": 94}}, {"branches": 1, "range_cm-1": [1683, 1702], "kinetic_energy_percent": {"H": 93}}, {"branches": 2, "range_cm-1": [3304, 3381], "kinetic_energy_percent": {"H": 94}}, {"branches": 2, "range_cm-1": [3425, 3464], "kinetic_energy_percent": {"H": 94}}], "zero_point_energy_meV_per_atom": 151.4, "vibrational_free_energy_meV_per_atom": {"50 K": 151, "100 K": 148, "200 K": 137, "298 K": 120, "600 K": 41, "1000 K": -111}, "vibrational_entropy_J_per_K_mol_atoms": {"50 K": 3.1, "100 K": 7.2, "200 K": 13.9, "298 K": 19.1, "600 K": 31.0, "1000 K": 41.3}, "isochoric_heat_capacity_J_per_K_mol_atoms": {"50 K": 4.4, "100 K": 7.7, "200 K": 11.7, "298 K": 14.6, "600 K": 19.0, "1000 K": 21.3}, "isochoric_specific_heat_at_298_K_J_per_g_K": 0.684, "mean_on_site_force_constant_N_per_m": {"Cs": 32, "Li": 79, "H": 257, "S": 738, "O": 378}, "rms_displacement_along_one_axis_at_298_K_Å": null, "rms_displacement_along_one_axis_at_0_K_Å": null, "rms_displacement_by_axis_at_298_K_Å": null}, "structure": {"cell": {"a": 11.914, "b": 5.655, "c": 4.766, "beta": 108.67}, "sites": [["Cs", "2a", 0, 0, 0], ["Li", "2a", 0.3216, 0, 0.3788], ["H", "2a", 0.5413, 0, 0.4515], ["H", "2a", 0.5417, 0, 0.7859], ["H", "4b", 0.2363, 0.1347, 0.7816], ["S", "2a", 0.7405, 0, 0.2804], ["O", "2a", 0.2247, 0, 0.6454], ["O", "2a", 0.4903, 0, 0.5781], ["O", "2a", 0.6044, 0, 0.1691], ["O", "4b", 0.2763, 0.2841, 0.1341]], "relaxed_in": "r²SCAN", "starting_structure": "a measured one from the Crystallography Open Database"}, "ground_state": {"method": "r²SCAN", "program": "dft", "energy_above_hull_meV_per_atom": 45, "magnetic_order": "none"}, "notes_on_the_results": {"notes": ["The zone's boundary is listed only where a wave doubles the cell. The softest mode there has 67% of its kinetic energy on Cs and 30% on O, and moves the atoms mostly along b. O moves furthest.", "A mode at Γ or on the zone's boundary is too soft, beside the calculation's noise, to be sure of its frequency or that it's real, so the displacements are unsettled and may be far off, and the sums at 50 to 200 K are less sure than the rest."]}, "run_times": {"this_property": ["r²SCAN single point, 183 runs: from 6 s (12 atoms, 64 k-points) to 31 s (24 atoms, 32 k-points) on 4 vCPUs (AMD EPYC), summing to 44 min.", "r²SCAN single point, 80 runs (48 atoms, 16 k-points): 7 to 14 s each on 16 vCPUs (AMD EPYC), summing to 14 min.", "r²SCAN DFPT permittivity and Born charges with their ground state (12 atoms, 60 k-points, further k-points of its own for the field's response): 10 s on 16 vCPUs (AMD EPYC).", "phonopy, phonon spectrum and thermal properties from given force constants (12 atoms): 6 s on 4 vCPUs (AMD EPYC).", "phonopy, phonon density of states from given force constants (12 atoms): 3 s on 4 vCPUs (AMD EPYC).", "phonopy, phonon dispersion from given force constants (12 atoms): 2 s on 4 vCPUs (AMD EPYC).", "Together these used 6.8 vCPU-hours."]}}